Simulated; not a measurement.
{"formula": "LaNiRhSi2", "space_group": "I-4m2", "property": "magnetocrystalline anisotropy and orbital moments", "method": {"name": "r²SCAN with spin–orbit coupling, in the projected form, by second variation, summed by tetrahedra", "program": "dft", "known_error": "On 20 ferromagnetic metals in our tests, given their measured structures and orders, it had the measured easy direction for 16 and the anisotropy constant within a factor of two for 10, but another order can reverse its sign. r²SCAN has no unique form for spins that can tilt. On 60 random magnets with small cells, in the DFT code but with smearing, older PAW data and coarser k-meshes, the spin–orbit part in its multicollinear form, which we trust less, differed from the projected form's by a median of 21%, and had the other sign for 6. In the projected form, second variation came within 10% of self-consistent runs for 56 of the 58 of those that had both."}, "notes": ["The anisotropy is for 0 K, and includes the dipolar energy. We haven't tested the orbital moments against measurements."], "caution": "The crystal's structure or ground state is in some doubt; see the notes after the results.", "values": {"anisotropy_constant_MJ_per_m3": -0.32, "anisotropy_energy_meV_per_magnetic_atom": -0.086, "easy_plane_at_right_angles_to": "c", "direction_is_clear_of_the_k_point_error": true, "spin_magnetisation_T": 0.13, "orbital_moments_μB": {"spins along c": {"La": 0.008, "Ni": 0.043, "Rh": 0.035, "Si": -0.001}, "spins along a": {"La": 0.003, "Ni": 0.019, "Rh": 0.01, "Si": 0.002}}}, "structure": {"cell": {"a": 4.104, "c": 10.109}, "sites": [["La", "2a", 0, 0, 0], ["Ni", "2c", 0, 0.5, 0.25], ["Rh", "2d", 0, 0.5, 0.75], ["Si", "4e", 0, 0, 0.3702]], "relaxed_in": "r²SCAN", "starting_structure": "a calculated one from the Open Quantum Materials Database"}, "ground_state": {"method": "r²SCAN", "program": "dft", "energy_above_hull_meV_per_atom": 66, "magnetic_order": "ferromagnetic"}, "notes_on_the_results": {"notes": ["Spin–orbit coupling is added to the collinear state by second variation. In r²SCAN the spin moments within atomic spheres are La 0.04, Ni 0.51, Rh 0.29 μB. The magnetic atoms are taken to be those of Ni and Rh.", "The spins lie in the plane at right angles to c. Along c they cost 0.086 meV per magnetic atom more, so K = −0.322 MJ/m³, to within about 0.007 from the k-points and how they are summed.", "In meV per magnetic atom, the energy along a less that along c is made of −0.084 from spin–orbit coupling in second variation with smearing, −0.001 from removing the smearing and −0.001 from the dipolar fields between the atoms (without a sample's shape). Half the change in each element's spin–orbit energy is La −0.028, Ni −0.038, Rh −0.020, Si +0.005. That splits what two elements cause together equally between them, and would add up to the first part if second order were exact.", "Orbital moments are means over a site's atoms, projected on orthogonalised (Löwdin) atomic orbitals, in second variation, and positive where parallel to the atom's spin.", "The anisotropy field 2|K|/M would be 6.2 T, but no field, magnetic hardness or energy product is given as a value where μ₀M is under 0.2 T.", "The dipolar part is summed over the spin density of the run without spin–orbit coupling. It leaves out each atom's field on itself, taking an atom to be all the points that lie nearest to it.", "In its projected form, r²SCAN sees the spin density only along the direction that is being tested, so a tilt of the spins away from that direction has no exchange field.", "The finest k-mesh has 4,096 points. The directions' energies are summed on it by tetrahedra, which have no smearing but converge more slowly with the k-mesh. The density, the spin and orbital moments and the elements' shares have a Gaussian smearing of 0.1 eV. The PAW data and the cutoff, of 528 eV, are the defaults of the DFT code.", "The remaining notes are on the crystal's structure and ground state.", "The crystal lies 66 meV per atom above another structure of this formula, one built by analogy with a form of LaNiRhSn₂, in space group P4/nmm.", "DFT often gives a metal weak moments that the real one lacks, so this one's may not be real."]}, "run_times": {"this_property": ["r²SCAN single point (5 atoms, 512 k-points, spin-polarised): 50 s on 4 vCPUs (Intel Xeon).", "NumPy and SciPy, dipolar sum over the spin density: 6 s on 4 vCPUs (Intel Xeon).", "r²SCAN single point with force-theorem magnetic anisotropy, continued from the converged state, 2 runs (5 atoms, 512 k-points, spin-polarised): 92 s and 5.5 min (4,096-point k-mesh for the non-self-consistent bands) on 4 vCPUs (Intel Xeon).", "Together these used 32 vCPU-minutes."]}}